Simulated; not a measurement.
{"formula": "EuPO4", "space_group": "P2_1/c", "property": "the elastic constants, and the bulk, shear and Young's moduli", "method": {"name": "small strains, starting from the crystal as relaxed in r²SCAN", "program": "our DFT code", "run_in": "r²SCAN", "as_run": ["Our DFT code strained the relaxed crystal, in r²SCAN."], "in_general": "The cell is strained slightly along each independent direction, its atoms are relaxed, and the elastic constants are read from the stresses, in the ground state's own method and magnetic order. The moduli are Hill's means for a dense polycrystal at 0 K. They say how a perfect crystal gives at first, and nothing of when it yields or breaks. Our DFT code, VASP or ABINIT gives the forces and stresses, and our own scripts fit the constants to them. Outside our DFT code they also relax the atoms, and they correct VASP's stress for its cutoff."}, "notes": ["Our DFT code strained the relaxed crystal, in r²SCAN."], "caution": "Some of these results are doubtful; see the notes after them.", "values": {"bulk_modulus_in_GPa": null, "shear_modulus_in_GPa": null, "Young's_modulus_in_GPa": null}, "structure": {"cell": {"a": 6.365, "b": 6.909, "c": 8.056, "beta": 126.37}, "sites": [["Eu", "4e", 0.1841, 0.1581, 0.2788], ["P", "4e", 0.3099, 0.6626, 0.1969], ["O", "4e", 0.1196, 0.6641, 0.6168], ["O", "4e", 0.1882, 0.5052, 0.2502], ["O", "4e", 0.3395, 0.6031, 0.0278], ["O", "4e", 0.409, 0.2122, 0.1217]], "relaxed_in": "r²SCAN", "starting_structure": "a measured one from the Crystallography Open Database"}, "notes_on_the_results": {"notes": ["Stiffness: no reliable result. A strained cell lies 1.7 meV per atom higher than it would if its stress were linear in the strain, so the stresses give no reliable elastic constants. That can happen where a strain lets an open shell's orbitals or spins settle into another state, or where the crystal is near an instability.", "A linear fit to the stresses all the same gives, in GPa, C₁₁ = 243, C₁₂ = 65.4, C₁₃ = 69.7, C₂₂ = 221, C₂₃ = 69.6, C₃₃ = 191, C₄₄ = 52.0, C₅₅ = 52.8, C₆₆ = 52.3, C₁₅ = 1.9, C₂₅ = −18.1, C₃₅ = −16.1, C₄₆ = −15.4 (atoms relaxed under strains of about 1%, x along a and y in the plane of a and b). Hill's mean of those gives a bulk modulus of 116 GPa and a shear modulus of 58.6 GPa. These numbers may be far off, and don't count as results."]}, "run_times": {"this_calculation": ["Our DFT code, r²SCAN relaxation in a fixed cell for the elastic constants, 9 runs (24 atoms, 8×8×8 k-mesh, spin-polarised): from 7.5 min (5 steps) to 65 min (11 steps) on 16 vCPUs, summing to 3.4 h.", "Our DFT code, r²SCAN single point for the elastic constants (24 atoms, 8×8×8 k-mesh, spin-polarised): 4.3 min on 16 vCPUs (Intel Xeon).", "Together these used 56 vCPU-hours."]}}